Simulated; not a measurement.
{"material": "amorphous Al₆₀Ba₄₀ oxide", "nominal_atomic_percent": {"Al": 26.09, "Ba": 17.39, "O": 56.52}, "how_its_cells_were_made": "The learned potential PET-MAD-S 1.6 cooled 6 melts of about 100 atoms (starting temperature 3400 to 4100 K) at 75 to 91 K/ps, with its pressure corrected to DFT's, to 45% of their starting temperature, and then to 300 K in a few ps. VASP, in r²SCAN+rVV10 without spin, then relaxed each glass's atoms and volume at 0 K. Springs kept the hot anions from pairing. So fast a quench leaves more disorder than a real glass has, and the composition may really crystallise or unmix.", "cell": "Number 1 of 6. One cell's values scatter about the glass's.", "atoms_in_the_cell": {"Al": 26, "Ba": 17, "O": 56}, "structure": {"method": "A learned potential's quench, last relaxed in r²SCAN+rVV10 by our DFT code.", "cubic_cell_side_angstrom": 11.598, "positions_angstrom": {"Al": [[4.96, 9.8, 8.0], [9.53, 2.73, 0.45], [11.27, 4.62, 11.07], [10.44, 8.2, 6.09], [4.47, 8.91, 5.17], [2.91, 10.13, 3.25], [5.95, 0.03, 4.92], [6.43, 0.67, 7.78], [4.94, 2.8, 3.7], [3.06, 10.11, 0.61], [7.6, 8.82, 4.65], [6.56, 5.61, 11.55], [10.27, 9.33, 9.25], [5.47, 0.28, 1.84], [4.4, 7.94, 10.45], [0.22, 11.08, 4.52], [1.96, 2.65, 10.43], [3.69, 0.42, 9.47], [3.83, 6.89, 7.75], [8.93, 6.81, 2.21], [11.13, 4.49, 2.63], [4.55, 2.92, 0.72], [10.91, 7.24, 11.34], [10.9, 2.26, 5.29], [8.9, 4.9, 9.61], [7.11, 4.2, 2.04]], "Ba": [[0.35, 7.83, 3.22], [7.49, 7.6, 8.27], [1.6, 4.61, 5.12], [2.96, 1.05, 6.22], [5.19, 3.7, 9.0], [5.91, 8.54, 1.9], [7.46, 11.37, 10.63], [0.18, 5.82, 8.0], [10.68, 1.88, 8.69], [1.58, 9.43, 8.57], [2.83, 5.81, 0.88], [8.68, 0.73, 2.92], [9.07, 4.64, 5.5], [11.38, 10.97, 0.29], [5.02, 5.64, 5.2], [1.47, 1.72, 2.34], [9.14, 11.19, 6.62]], "O": [[8.68, 8.42, 5.97], [2.67, 1.81, 9.03], [5.63, 1.12, 3.46], [5.25, 1.37, 0.53], [1.17, 1.58, 11.53], [1.77, 9.87, 1.81], [3.92, 3.22, 5.05], [10.96, 10.92, 8.97], [10.1, 5.97, 10.38], [8.64, 9.25, 9.75], [9.63, 3.53, 10.47], [7.36, 10.6, 4.61], [8.02, 1.14, 8.33], [3.21, 7.27, 9.34], [4.5, 10.63, 4.92], [10.08, 7.64, 1.2], [8.19, 8.03, 3.19], [0.6, 6.07, 0.02], [11.42, 8.64, 10.45], [3.86, 3.06, 2.31], [4.06, 10.79, 2.0], [9.78, 5.53, 3.03], [5.38, 6.79, 11.32], [11.3, 3.14, 3.77], [9.08, 5.18, 7.94], [8.33, 3.09, 1.66], [11.07, 11.52, 3.02], [5.31, 5.93, 7.67], [11.1, 6.68, 5.55], [2.66, 6.16, 6.72], [9.2, 1.93, 5.28], [0.13, 0.77, 5.74], [3.6, 10.9, 8.07], [7.53, 5.91, 1.45], [5.85, 4.16, 0.72], [5.97, 8.1, 4.75], [11.36, 3.46, 6.52], [6.79, 10.83, 1.54], [3.64, 8.51, 0.31], [10.95, 3.74, 1.02], [1.08, 5.34, 2.76], [9.49, 1.03, 0.25], [5.34, 1.01, 9.15], [4.25, 8.5, 6.92], [3.31, 8.5, 3.89], [5.85, 1.2, 6.22], [5.37, 9.01, 9.5], [1.96, 11.19, 4.23], [3.41, 3.51, 11.11], [6.46, 10.5, 7.48], [0.75, 3.85, 9.91], [6.29, 3.99, 3.56], [11.22, 9.56, 5.22], [7.26, 5.16, 10.07], [3.0, 10.99, 10.73], [10.71, 8.36, 7.82]]}}, "density": {"method": "The volume that VASP's r²SCAN+rVV10 gave after the learned potential's quench.", "known_error": "It was 4% from the measured density (root mean square) in 45 oxide glasses and dense films.", "g_per_cm3": 4.18}, "thermal_conductivity": {"method": "Calculated by the harmonic theory of Allen and Feldman, in r²SCAN+rVV10 without spin, by our plane-wave PAW DFT code. That relaxed the cell's atoms again at its volume, to 0.003 eV/Å, and found its force constants by perturbation theory, at 500 eV and Γ. They were interpolated to 4×4×4 wavevectors, with the long-ranged forces of the Born charges. A mode's diffusivity sums its couplings to the others by the heat flux, and we gave that sum's delta function a Gaussian's standard deviation of 1.1 meV, which is four spacings of the lower half of the modes. The modes have Bose–Einstein statistics, and the structure is frozen at every temperature. Anharmonicity, the long free paths of sound waves, any electrons' heat and a film's interfaces are left out.", "known_error": "It usually reads low, and it failed its check on films. For about 55 bulk oxide glasses at room temperature, it gave a median 0.8 of the measured value, and 0.65 to 1.1 for eight in ten. About a quarter of those were measured as diffusivities, which we multiplied by our own heat capacities. For 19 oxide and nitride films the median was 0.8 too, but that range was 0.5 to 1.6, and it predicted the changes between one laboratory's films no better than assuming none. In–Zn and In–Ga–Zn oxides read 0.45 to 0.75, and no oxide of Hf or Zr could be checked. Other temperatures are nearly unchecked, and the cold values can be much lower still, as Si₃N₄'s was at 100 K.", "at_300_k_w_per_m_k": 0.664, "along_x_y_and_z_at_300_k_w_per_m_k": [0.592, 0.662, 0.737], "by_temperature_w_per_m_k": {"100 K": 0.354, "150 K": 0.479, "200 K": 0.564, "250 K": 0.622, "300 K": 0.664, "400 K": 0.716, "500 K": 0.745, "600 K": 0.763}}, "dielectric_response": {"method": "Perturbation theory in r²SCAN+rVV10 by our DFT code, on a shifted 2×2×2 mesh, with the ions' part from the harmonic modes at Γ. One soft mode can dominate that part in a cell.", "known_error": "These weren't themselves checked against measurements. In 356 oxide cells both constants were a median 2% above those of a method in VASP, whose static constant erred by about 25% against measured oxides. That one was 1.6 to 1.8 times too high for five of nine films with much La or Zr, and only 0.4 to 0.6 of the four highest measured constants, those of Nb₂O₅, SrTa₂O₆, LaLuO₃ and a bismuth borate.", "electronic_dielectric_constant": 2.98, "static_dielectric_constant": 16.2, "mean_born_charges_e": {"Al": 2.51, "Ba": 2.61, "O": -1.96}}, "run_times": ["r²SCAN+rVV10 relaxation, perturbation theory with a field and Allen–Feldman sums in our DFT code (99 atoms): 508 s on 16 vCPUs (AMD EPYC)."]}